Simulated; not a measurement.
{"formula": "Rb2LiVTe4", "space_group": "Fddd", "property": "electric field gradients and quadrupole couplings", "method": {"name": "r²SCAN+rVV10", "program": "dft", "known_error": "In our tests on 74 crystals, 83 quadrupole couplings of various elements lay typically 10% from the measured ones, and within 25% four times in five, though small ones can be far off."}, "notes": ["The gradients are for atoms at rest. Vzz is the tensor's principal value of largest size. A coupling is the size of eQVzz/h, for the isotope's tabulated quadrupole moment Q (Stone, IAEA, INDC(NDS)-0833, 2021).", "Spin–orbit coupling is left out, which can move the gradients at and beside Te. In our tests it moved some heavy elements' by next to nothing, and Bi's in Bi₂Se₃ by over half.", "The remaining notes are on the crystal's structure and ground state.", "Without spin–orbit coupling, a narrow gap in r²SCAN+rVV10 of a compound of Sb, Te, Hg or Tl can be too wide as well as too narrow."], "structure": {"origin_choice": 2, "cell": {"a": 6.493, "b": 14.028, "c": 25.285}, "sites": [["Rb", "16g", 0.125, 0.125, 0.4438], ["Li", "8a", 0.125, 0.125, 0.125], ["V", "8b", 0.125, 0.125, 0.625], ["Te", "32h", 0.0972, 0.2729, 0.9328]], "relaxed_in": "r²SCAN+rVV10", "starting_structure": "a calculated one, made by putting other elements into a structure from the Materials Project or the Crystallography Open Database and relaxing it with the learned potential PET-OMat"}, "values": {"sites": {"Rb": {"Vzz_1e21_V_per_m2": 1.43, "asymmetry": 0.06, "isotope": "87Rb", "quadrupole_coupling_size_MHz": 4.61, "highest_NQR_line_MHz": 2.31}, "Li": {"Vzz_1e21_V_per_m2": -0.045, "asymmetry": 0.38, "isotope": "7Li", "quadrupole_coupling_size_MHz": 0.044, "highest_NQR_line_MHz": 0.022}, "V": {"Vzz_1e21_V_per_m2": -0.61, "asymmetry": 0.3, "Vzz_axis": "along b", "isotope": "51V", "quadrupole_coupling_size_MHz": 0.773, "highest_NQR_line_MHz": 0.164}, "Te": {"Vzz_1e21_V_per_m2": 6.75, "asymmetry": 0.3}}}, "ground_state": {"method": "r²SCAN+rVV10", "program": "dft", "energy_above_hull_meV_per_atom": 47, "magnetic_order": "none"}, "notes_on_the_results": {"notes": ["By Löwdin's projections, V's d orbitals hold 3.84 electrons, and dxy + dx²−y² − (dxz + dyz)/2 − dz² is −0.05, with z along the axis of Vzz. These counts move charge from anions to cations, so they compare only between sites with like neighbours, and to about 0.03 electron. A positive imbalance makes Vzz more positive, but uneven p orbitals, which aren't counted, often outweigh it."]}, "run_times": {"this_property": ["r²SCAN+rVV10 single point with electric field gradients (16 atoms, 81 k-points): 14 s on 16 vCPUs (AMD EPYC).", "r²SCAN+rVV10 single point (16 atoms, 81 k-points): 28 s on 16 vCPUs (Intel Xeon).", "Together these used 11 vCPU-minutes."]}}